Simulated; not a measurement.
{"material": "amorphous SiO₂/largely crystalline HfO₂ with an oxide layer of 75% Pb and 25% Cs", "family": "dipole layers between amorphous silica and largely crystalline hafnia", "design": {"dopant": "Cs", "codopant": "Pb", "share": 75}, "added_cations_1e14_per_cm2": {"Cs": 1.81, "Pb": 5.44}, "method": "Learned potentials made this structure. NEP89 quenched the two films, and PET-MAD relaxed them, and then, with every mass set to 25 u, melted the middle of the stack at 5000 K, held it at 3200 K for 4.5 ps, cooled it to 1400 K in 9 ps and then to 100 K, and relaxed it. r²SCAN at 500 eV (PAW, Γ point, dipole correction) then relaxed it for up to 12 steps, towards 0.12 eV/Å. Atoms tagged 0 stayed where the potentials put them, and those tagged 2 moved as one body. The undoped stacks' and crystalline oxides' values were calculated beforehand in the DFT code, with the same PAW files. A threshold shift is the vacuum step of a blank, which is the same stack with a layer of HfO₂, less this stack's.", "check_against_measurements": "This method missed its check: for six elements, differences between mean shifts were 0.32 V off, where 0.25 was allowed and predicting no change gives 0.44. That supports a large change's direction, and not its size. The other quantities are unchecked. No measured shift was compared for Cs. No measured shift was compared for Pb.", "limits": "There is no silicon channel, gate metal or fixed charge, and the layer was put at the interface by hand. The potentials have no explicit long-range electrostatics. PET-MAD's energies favour large dipoles more than r²SCAN's do, so it probably exaggerates differences between layers. The slab's free faces can set its gap. The melt's height is fixed by an assumed volume for each oxide, which the added thickness mostly repeats.", "note": "This is one small glass. Its step scatters from glass to glass by 0.6 to 1.2 V, depending on the layer, so only the mean of many is a prediction. A state's shares are as the DFT code divides it among the atoms, and another division would give other shares.", "zero_of_the_shifts": "The blank only adds HfO₂ to HfO₂, which should shift nothing, yet its vacuum step lies 0.26 ± 0.05 V from that of the stack with no layer, for an unknown cause. So the zero of these shifts is unsure by about that much, and those from the blank were mostly more negative than the measured ones.", "threshold_shift_of_all_cells_V": {"mean": -1.32, "standard_error": 0.08, "cells": 127, "mean_from_the_stack_with_no_layer": -1.052}, "r2SCAN": {"vacuum_step_hafnia_less_silica_eV": -0.55, "slab_gap_eV": 3.638, "highest_filled_state_shares": {"Si": 0.01, "O": 0.79, "Hf": 0.03, "Cs": 0.0, "Pb": 0.16}, "lowest_empty_state_shares": {"Si": 0.03, "O": 0.42, "Hf": 0.02, "Cs": 0.01, "Pb": 0.52}, "threshold_shift_V": -1.228, "largest_force_left_eV_per_angstrom": 0.146, "dopants": {"Cs": {"effective_coordination_number": 7.32, "oxygen_bond_angstrom": 3.255, "share_of_its_oxygens_on_Si": 0.59, "share_of_its_oxygens_on_Hf": 0.47}, "Pb": {"effective_coordination_number": 3.54, "oxygen_bond_angstrom": 2.333, "share_of_its_oxygens_on_Si": 0.45, "share_of_its_oxygens_on_Hf": 0.6}}, "Si_O_Si_bridges": 43, "oxygens_on_one_Si": 10, "O_O_bonds": 0}, "structure_from_the_learned_potentials": {"cell_angstrom": [10.5, 10.5, 30.0], "elements": "Si O O Si O O O O O O O O O O Si O O O O Si O Si O Si O O O Si O O Si O Si Si O O O O O Si O O Si Si Si Si Si O O O O O O Si Si O O O Si Si Si Si O O O O O O Si Si O O O O O Hf O O Hf Hf O O O Hf Hf O Hf O Hf O O Hf O O O O O O O O O O Hf Hf O Hf O Hf Hf Hf O O Hf O O O O O O O O Hf O O O O O O Hf O O Hf O Hf Hf O Hf O Hf Hf Hf O O O Cs O Pb O O Pb O O Pb O O Pb Pb Pb Cs", "tags": "011000001100101101111111010100100110011011101011111001101100001100000110122221121212221222111222221221211121111121112211121121211222111122212122111111111111111", "positions_angstrom": [[5.218, 5.362, 8.087], [1.714, 5.283, 9.355], [7.957, 3.866, 9.381], [4.324, 3.213, 6.198], [1.137, 1.319, 6.014], [6.629, 0.207, 6.216], [0.399, 10.289, 8.168], [4.559, 6.758, 7.528], [2.283, 2.9, 10.544], [1.512, 6.472, 16.597], [2.836, 3.386, 5.556], [2.194, 7.564, 6.744], [0.925, 7.884, 9.847], [7.838, 1.337, 8.333], [1.545, 3.592, 9.336], [9.719, 5.847, 10.157], [4.456, 1.588, 6.327], [9.346, 9.358, 10.147], [5.641, 6.786, 11.924], [9.007, 1.646, 12.259], [5.18, 5.392, 9.725], [4.545, 9.714, 9.486], [3.956, 0.062, 10.726], [6.232, 2.572, 11.96], [0.028, 6.51, 5.595], [8.852, 0.055, 12.534], [10.154, 7.907, 7.749], [0.81, 6.292, 10.266], [5.563, 3.87, 5.322], [4.366, 4.037, 7.62], [1.929, 0.801, 17.632], [4.326, 9.26, 6.375], [7.028, 4.199, 6.024], [9.365, 4.621, 9.116], [10.174, 8.315, 12.549], [3.38, 8.829, 8.74], [7.637, 2.713, 6.232], [5.674, 8.7, 10.091], [5.085, 1.637, 12.611], [1.472, 2.885, 6.292], [3.602, 5.212, 12.056], [7.658, 8.31, 11.859], [6.075, 8.316, 11.617], [0.607, 7.782, 6.426], [2.417, 5.842, 13.002], [0.201, 0.11, 6.546], [9.054, 9.135, 11.779], [5.918, 4.161, 11.99], [1.983, 4.816, 14.203], [7.623, 2.396, 12.786], [5.36, 9.413, 12.591], [1.792, 2.91, 7.884], [9.182, 0.542, 6.235], [5.052, 5.384, 11.351], [7.818, 2.248, 9.642], [9.522, 5.233, 7.645], [6.399, 2.087, 10.422], [10.256, 2.344, 12.937], [10.381, 8.952, 8.981], [7.81, 1.194, 6.732], [5.103, 0.162, 6.768], [3.623, 8.076, 7.314], [10.424, 3.464, 9.429], [8.965, 1.744, 10.642], [5.194, 0.178, 8.376], [0.514, 9.245, 5.711], [6.644, 5.122, 7.319], [0.252, 3.848, 5.819], [9.777, 5.136, 6.058], [4.361, 0.193, 12.323], [3.096, 0.915, 16.573], [8.309, 4.967, 5.336], [1.922, 2.076, 18.738], [5.442, 8.546, 22.854], [5.444, 5.827, 22.669], [1.946, 7.081, 24.251], [1.945, 5.828, 22.669], [0.468, 0.453, 17.099], [8.898, 6.06, 20.508], [5.44, 1.826, 24.242], [7.19, 9.971, 21.085], [3.691, 0.533, 24.607], [5.437, 4.669, 19.061], [7.192, 9.664, 23.139], [0.193, 4.419, 23.157], [1.94, 3.301, 22.86], [3.95, 8.732, 19.025], [7.189, 2.973, 24.677], [8.939, 1.826, 24.245], [8.942, 3.304, 22.864], [1.892, 4.69, 19.003], [1.845, 4.634, 16.356], [8.707, 9.932, 18.997], [7.192, 8.228, 24.673], [1.936, 0.577, 22.656], [8.946, 5.832, 22.675], [8.939, 0.579, 22.656], [1.944, 8.548, 22.853], [2.294, 10.127, 18.81], [0.19, 2.972, 24.678], [5.441, 0.575, 22.655], [3.58, 3.866, 17.054], [3.692, 4.416, 23.149], [0.136, 3.443, 19.234], [0.231, 9.991, 20.956], [5.482, 6.026, 20.558], [3.694, 8.229, 24.672], [1.856, 5.978, 20.6], [3.705, 3.495, 19.231], [7.209, 3.394, 19.064], [7.203, 7.224, 21.015], [3.708, 9.928, 20.973], [5.443, 7.08, 24.252], [3.718, 8.248, 17.166], [0.171, 4.638, 21.013], [0.245, 1.99, 20.675], [7.189, 0.531, 24.612], [3.696, 5.784, 24.624], [3.702, 4.705, 20.988], [5.24, 2.146, 18.763], [8.939, 4.616, 19.09], [3.693, 9.664, 23.135], [5.611, 7.426, 19.043], [0.243, 7.106, 20.352], [7.193, 5.785, 24.629], [7.152, 4.71, 20.964], [8.943, 8.55, 22.861], [8.537, 7.286, 18.849], [9.001, 0.768, 20.473], [5.443, 3.3, 22.858], [0.2, 5.785, 24.632], [1.939, 1.826, 24.244], [7.181, 1.913, 20.519], [5.399, 0.863, 20.501], [7.192, 8.636, 19.555], [7.185, 3.259, 17.117], [0.194, 9.666, 23.137], [0.188, 0.531, 24.612], [8.945, 7.083, 24.258], [1.926, 0.736, 20.585], [7.192, 4.418, 23.154], [9.065, 2.111, 18.795], [3.69, 2.974, 24.673], [0.197, 8.229, 24.671], [5.735, 6.105, 16.494], [0.289, 3.594, 17.01], [2.018, 2.483, 12.724], [3.629, 2.003, 20.694], [1.224, 6.065, 11.844], [10.434, 8.528, 18.521], [3.02, 0.169, 13.179], [5.58, 9.968, 19.025], [2.129, 8.449, 15.746], [2.765, 7.297, 13.588], [3.409, 7.184, 20.233], [9.224, 1.931, 16.495], [1.824, 8.848, 12.131], [5.053, 2.071, 16.436], [9.035, 5.398, 13.196]]}, "structure_after_r2SCAN": {"cell_angstrom": [10.5, 10.5, 30.0], "elements": "Si O O Si O O O O O O O O O O Si O O O O Si O Si O Si O O O Si O O Si O Si Si O O O O O Si O O Si Si Si Si Si O O O O O O Si Si O O O Si Si Si Si O O O O O O Si Si O O O O O Hf O O Hf Hf O O O Hf Hf O Hf O Hf O O Hf O O O O O O O O O O Hf Hf O Hf O Hf Hf Hf O O Hf O O O O O O O O Hf O O O O O O Hf O O Hf O Hf Hf O Hf O Hf Hf Hf O O O Cs O Pb O O Pb O O Pb O O Pb Pb Pb Cs", "tags": "011000001100101101111111010100100110011011101011111001101100001100000110122221121212221222111222221221211121111121112211121121211222111122212122111111111111111", "positions_angstrom": [[5.218, 5.362, 8.087], [1.66, 5.326, 9.257], [7.939, 3.868, 9.356], [4.324, 3.213, 6.198], [1.137, 1.319, 6.014], [6.629, 0.207, 6.216], [0.399, 10.289, 8.168], [4.559, 6.758, 7.528], [2.284, 2.981, 10.561], [1.23, 7.413, 15.756], [2.836, 3.386, 5.556], [2.194, 7.564, 6.744], [0.938, 7.926, 9.806], [7.838, 1.337, 8.333], [1.541, 3.627, 9.333], [9.642, 5.925, 10.07], [4.456, 1.588, 6.327], [9.316, 9.377, 10.109], [5.723, 6.772, 11.952], [9.023, 1.705, 12.236], [5.274, 5.424, 9.701], [4.564, 9.701, 9.486], [4.036, 0.058, 10.747], [6.246, 2.615, 11.95], [0.028, 6.51, 5.595], [8.698, 0.125, 12.477], [10.154, 7.907, 7.749], [0.738, 6.324, 10.16], [5.563, 3.87, 5.322], [4.366, 4.037, 7.62], [1.755, 2.078, 16.879], [4.326, 9.26, 6.375], [7.028, 4.199, 6.024], [9.34, 4.636, 9.112], [10.2, 8.482, 12.512], [3.38, 8.829, 8.74], [7.637, 2.713, 6.232], [5.677, 8.67, 10.085], [5.196, 1.607, 12.647], [1.472, 2.885, 6.292], [3.531, 5.47, 11.788], [7.682, 8.306, 11.84], [6.1, 8.306, 11.61], [0.607, 7.782, 6.426], [2.377, 6.223, 12.674], [0.201, 0.11, 6.546], [9.019, 9.209, 11.748], [5.753, 4.153, 12.004], [2.056, 5.295, 13.955], [7.68, 2.556, 12.723], [5.424, 9.401, 12.614], [1.792, 2.91, 7.884], [9.182, 0.542, 6.235], [5.051, 5.438, 11.304], [7.829, 2.258, 9.637], [9.522, 5.233, 7.645], [6.416, 2.102, 10.424], [10.318, 2.27, 12.951], [10.381, 8.952, 8.981], [7.81, 1.194, 6.732], [5.103, 0.162, 6.768], [3.623, 8.076, 7.314], [10.418, 3.503, 9.433], [9.004, 1.779, 10.616], [5.194, 0.178, 8.376], [0.514, 9.245, 5.711], [6.644, 5.122, 7.319], [0.252, 3.848, 5.819], [9.777, 5.136, 6.058], [4.442, 0.194, 12.347], [2.707, 2.388, 15.655], [8.309, 4.967, 5.336], [1.758, 3.325, 18.019], [5.259, 9.754, 22.107], [5.26, 7.034, 21.923], [1.762, 8.289, 23.504], [1.761, 7.035, 21.923], [0.264, 1.607, 16.528], [8.723, 7.29, 19.775], [5.257, 3.034, 23.496], [7.006, 11.174, 20.326], [3.507, 1.74, 23.861], [5.278, 5.895, 18.375], [7.008, 10.871, 22.393], [0.009, 5.626, 22.41], [1.756, 4.509, 22.114], [3.767, 9.923, 18.307], [7.006, 4.181, 23.93], [8.756, 3.034, 23.499], [8.759, 4.512, 22.118], [1.705, 5.887, 18.227], [1.697, 5.6, 15.954], [8.491, 11.195, 18.22], [7.008, 9.435, 23.926], [1.752, 1.785, 21.909], [8.763, 7.04, 21.929], [8.756, 1.787, 21.91], [1.761, 9.756, 22.106], [2.267, 11.441, 18.013], [0.007, 4.18, 23.932], [5.257, 1.783, 21.909], [3.578, 5.037, 16.482], [3.509, 5.624, 22.403], [-0.088, 4.628, 18.535], [0.063, 11.164, 20.133], [5.295, 7.269, 19.822], [3.51, 9.437, 23.925], [1.679, 7.168, 19.867], [3.578, 4.693, 18.558], [7.021, 4.638, 18.382], [7.008, 8.451, 20.263], [3.522, 11.111, 20.224], [5.26, 8.287, 23.505], [3.356, 9.359, 16.503], [0.012, 5.83, 20.271], [0.06, 3.167, 19.947], [7.006, 1.739, 23.866], [3.512, 6.992, 23.878], [3.505, 5.92, 20.258], [5.101, 3.347, 18.094], [8.756, 5.847, 18.363], [3.51, 10.872, 22.389], [5.432, 8.638, 18.265], [0.078, 8.305, 19.696], [7.01, 6.992, 23.883], [6.987, 5.935, 20.229], [8.76, 9.758, 22.115], [8.417, 8.54, 18.145], [8.779, 1.985, 19.749], [5.259, 4.508, 22.111], [0.017, 6.993, 23.886], [1.756, 3.034, 23.497], [6.986, 3.141, 19.843], [5.233, 2.045, 19.772], [7.009, 9.842, 18.786], [6.94, 4.533, 16.411], [0.011, 10.874, 22.391], [0.004, 1.739, 23.866], [8.762, 8.29, 23.511], [1.772, 1.959, 19.836], [7.009, 5.626, 22.408], [8.816, 3.336, 18.131], [3.507, 4.181, 23.926], [0.014, 9.436, 23.925], [5.434, 7.366, 15.609], [0.007, 4.626, 16.358], [2.072, 2.688, 12.863], [3.457, 3.191, 19.998], [1.062, 6.098, 11.717], [10.313, 9.841, 17.953], [3.087, 0.22, 13.174], [5.393, 11.178, 18.259], [1.73, 9.445, 15.131], [2.708, 7.776, 12.94], [3.24, 8.384, 19.524], [9.012, 2.879, 15.902], [1.648, 9.376, 11.776], [4.997, 3.346, 15.775], [9.048, 5.856, 13.495]]}, "run_times": ["melt and quench of 2 cells with the learned potential PET-MAD, 64 runs (159 atoms): 3,173 to 6,071 s each on 4 vCPUs (AMD EPYC).", "r²SCAN relaxation, 127 runs (159 atoms): 117 to 1,198 s each on 16 vCPUs (AMD EPYC, Intel Xeon).", "HSE06 single point, 4 runs (159 atoms): 474 to 796 s each on 16 vCPUs (AMD EPYC, Intel Xeon)."]}